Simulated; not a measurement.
{"formula": "LaScSe2", "space_group": "R3m", "property": "band gap", "method": {"name": "HSE06, without phonons or spin–orbit coupling", "program": "dft", "known_error": "In our tests HSE06 closed several narrow gaps, of up to 0.3 eV, and an optical one of 0.75 eV. A zero can also be false where the real crystal has a lower symmetry."}, "notes": ["The calculation keeps the crystal's symmetry, so it could miss a gap that needs orbitals or charges to order, or atoms to pair."], "values": {"band_gap_eV": 0.0}, "structure": {"cell": {"a": 3.985, "c": 21.323}, "sites": [["La", "3a", 0, 0, 0], ["Sc", "3a", 0, 0, 0.1754], ["Se", "3a", 0, 0, 0.5747], ["Se", "3a", 0, 0, 0.7656]], "relaxed_in": "r²SCAN", "starting_structure": "a calculated one from the Alexandria database"}, "ground_state": {"method": "r²SCAN", "program": "dft", "energy_above_hull_meV_per_atom": 59, "band_gap_eV": 0.0, "magnetic_order": "none"}, "run_times": {"this_property": ["HSE06 single point with band energies (4 atoms, 196 k-points, bands at 6 k-points): 13 s on 16 vCPUs (AMD EPYC)."]}}